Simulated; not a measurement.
{"formula": "Li2MnHfO4", "space_group": "I-4m2", "property": "effective masses", "method": {"name": "r²SCAN+U without spin–orbit coupling or phonons, as the bare bands' conductivity masses, averaged over each edge's carriers at 300 K", "program": "The DFT code and BoltzTraP2 26.3.1"}, "notes": ["A carrier's mass is the harmonic mean over directions.", "The distance to the next band is the least at one k-point, among the states within 0.1 eV of the edge.", "The masses are averaged over magnetic domains.", "The moments are held in their order, which a real crystal may have lost at 300 K. Another order, even of nearly the same energy, can halve or double a heavy mass.", "These masses can depend strongly on the U, and with the same U two codes differed by a quarter in one of our tests. Real carriers in such a crystal may hop as small polarons, which are left out.", "The remaining notes are on the crystal's structure and ground state.", "In our tests on oxides of divalent Mn or Ni, the gap in r²SCAN with a U was mostly too narrow, by up to 1.8 eV.", "r²SCAN+U can choose the wrong magnetic order, or give one to a crystal that really has none."], "caution": "Some of these results are doubtful; see the notes after them.", "values": {"electron_mass_mₑ": 0.65, "electron_masses_by_direction_mₑ": {"in the ab plane": 0.44, "along c": 23}, "electron_density_of_states_mass_mₑ": 1.4, "effective_density_of_conduction_states_at_300_K_per_cm3": 4.3e+19, "distance_to_the_next_conduction_band_of_its_spin_eV": 0.75, "hole_mass_mₑ": 14, "hole_masses_by_direction_mₑ": {"in the ab plane": 11, "along c": 37}, "hole_density_of_states_mass_mₑ": 19, "effective_density_of_valence_states_at_300_K_per_cm3": 2e+21, "distance_to_the_next_valence_band_of_its_spin_eV": 0.62}, "structure": {"cell": {"a": 4.204, "c": 9.423}, "sites": [["Li", "2a", 0, 0, 0], ["Li", "2c", 0, 0.5, 0.25], ["Mn", "2b", 0, 0, 0.5], ["Hf", "2d", 0, 0.5, 0.75], ["O", "4e", 0, 0, 0.2522], ["O", "4f", 0, 0.5, 0.5307]], "relaxed_in": "r²SCAN+U (U = 1.7 eV on Mn)", "starting_structure": "a calculated one from the Alexandria database"}, "ground_state": {"method": "r²SCAN+U", "program": "dft", "energy_above_hull_meV_per_atom": 21, "magnetic_order": "antiferromagnetic"}, "notes_on_the_results": {"notes": ["The magnetic cell is twice as large as the crystal's primitive cell. That folds the bands, so the next band can be the same one, brought from another wavevector."], "on_the_method": {"known_error": "We have no test on magnets or on bands as narrow as its holes', whose masses depend strongly on the functional and the U, and whose real carriers often hop as small polarons."}}, "run_times": {"this_property": ["r²SCAN+U single point with band energies, 7 runs (16 atoms, 240 k-points, spin-polarised): from 14 s (bands at 1 k-point) to 66 s (bands at 255 k-points) on 16 vCPUs, summing to 5.4 min.", "BoltzTraP2, band interpolation and Boltzmann transport (16 atoms, 4 bands, 692 irreducible k-points): 24 s on 4 vCPUs (AMD EPYC).", "Together these used 87 vCPU-minutes."]}}